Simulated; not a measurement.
{"formula": "TlInSn2Br6", "space_group": "R3", "property": "lattice thermal conductivity", "of": {"temperature_K": 300}, "method": {"name": "harmonic phonons by finite displacements in r²SCAN+rVV10", "program": "Our DFT code for the forces and phonopy 4.13 for the interpolation, with our own scripts for the force constants and sums", "known_error": "In our tests of r²SCAN, 11 of 136 crystals with a measured structure had an imaginary mode, and in 7 crystals whose lowest mode was at 20i to 73i cm⁻¹, VASP's lay within 9 cm⁻¹ of it."}, "notes": ["Wavevectors q are in the reciprocal axes of the conventional cell.", "The vibrations are calculated without spin–orbit coupling, which can shift them with such heavy atoms.", "The remaining notes are on the crystal's structure and ground state.", "Without spin–orbit coupling, the gap in r²SCAN+rVV10 of a halide of Tl or Pb is typically about 10% too narrow.", "With spin–orbit coupling a gap in r²SCAN+rVV10 is usually too narrow, so it needn't be nearer the real one than the gap without."], "caution": "Some of these results are doubtful; see the notes after them.", "structure": {"cell": {"a": 8.492, "c": 16.383}, "sites": [["Tl", "3a", 0, 0, 0], ["In", "3a", 0, 0, 0.497], ["Sn", "3a", 0, 0, 0.2474], ["Sn", "3a", 0, 0, 0.7446], ["Br", "9b", 0.0588, 0.4216, 0.5123], ["Br", "9b", 0.0673, 0.6476, 0.0179]], "relaxed_in": "r²SCAN+rVV10", "starting_structure": "a calculated one from the Alexandria database"}, "values": {"conductivity_W_per_m_K": null}, "ground_state": {"method": "r²SCAN+rVV10", "program": "our DFT code", "energy_above_hull_meV_per_atom": 51, "magnetic_order": "none"}, "notes_on_the_results": {"notes": ["No conductivity was calculated, since the Boltzmann equation needs every phonon to be real.", "There are imaginary modes at 1 of the 4 wavevectors that were calculated. The lowest calculated mode is 7i cm⁻¹ at q = (1/2, 0, 1/2). It has 54% of its kinetic energy on Br, 21% on Tl and 16% on Sn. Br moves furthest. So the crystal would probably distort at 0 K, unless zero-point motion prevents it. Heat can make such a structure stable, which harmonic phonons can't show.", "The remaining notes are on the crystal's structure and ground state.", "The crystal's relaxation moved far from the starting structure."]}, "run_times": {"this_property": ["Our DFT code, r²SCAN+rVV10 single point (10 atoms, 4×4×4 k-mesh): 10 s on 4 vCPUs (AMD EPYC).", "Our DFT code, r²SCAN+rVV10 single point, 92 runs: from 4 s (10 atoms, 4×4×4 k-mesh) to 15 s (20 atoms, 32 k-points) on 16 vCPUs (AMD EPYC), summing to 12 min.", "Our DFT code, r²SCAN DFPT permittivity and Born charges with their ground state (10 atoms, 3×3×3 k-mesh, further k-points of its own for the field's response): 9 s on 16 vCPUs (AMD EPYC).", "phonopy, phonon spectrum and thermal properties from given force constants (10 atoms): 2 s on 4 vCPUs (Intel Xeon).", "phonopy, phonon density of states from given force constants (10 atoms): 1 s on 4 vCPUs (Intel Xeon).", "Together these used 3.4 vCPU-hours."]}}